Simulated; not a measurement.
{"formula": "HoTl3", "space_group": "Pm-3m", "property": "surface energy and work function", "of": {"face": "(1 0 0)", "termination": "half a plane of Tl, with HoTl at 2.35 Å beneath it as cut"}, "method": {"name": "r²SCAN on a slab", "program": "our DFT code", "known_error": "In our r²SCAN tests, work functions were 0.2 eV too low on average and up to 0.7 (37 faces of 16 crystals), and five elements' mean surface energies within 21% of measurement; compounds' are untested."}, "notes": ["The surface stress is rough: in our test on one face of a metal, it went from 0.8 to 1.9 N/m with the mesh and the thickness.", "The cut leaves half of one plane on each side, and a face that ends in a whole plane can have very different values.", "The cut breaks 27.1 Tl–Tl (3.33 Å) and 18.0 Ho–Tl (3.33 Å) bonds per nm², for the two new faces together.", "The slab is bare and stoichiometric. A learned potential (PET-OMat) chose its cut and starting positions, from which r²SCAN relaxed it. A reconstruction may have been missed, and no other thickness was tried.", "The values leave out spin–orbit coupling.", "The remaining notes are on the crystal's structure and ground state.", "Ho is calculated as trivalent, with its 4f electrons held in the core, so their moment and levels are left out. Its PAW file is pslibrary's, regenerated with an added f projector that was set by agreement with VASP.", "The ground state's values with spin–orbit coupling are our DFT code's without it, plus the changes that VASP finds in r²SCAN, since our DFT code can't add it with our PAW files that hold 4f electrons in the core."], "caution": "The crystal's structure or ground state is in some doubt; see the notes after the results.", "values": {"surface_energy_J_per_m2": 0.77, "work_function_eV": 3.98, "tensile_surface_stress_averaged_over_directions_N_per_m": 0.9, "outer_atoms_move_out_from_slab_middle_A": {"Tl": {"least": -0.28, "greatest": -0.03}}}, "structure": {"cell": {"a": 4.709}, "sites": [["Ho", "1a", 0, 0, 0], ["Tl", "3c", 0, 0.5, 0.5]], "relaxed_in": "r²SCAN", "starting_structure": "a measured one from the Crystallography Open Database", "slab": {"atoms": 24, "thickness_A": 14.1, "surface_cell": {"a": 4.71, "b": 9.42, "gamma": 90.0}}}, "ground_state": {"method": "r²SCAN", "program": "our DFT code", "energy_above_hull_meV_per_atom": 0, "magnetic_order_without_4f_moments": "none"}, "notes_on_the_results": {"notes": ["Another cut of this face gives 0.69 J/m², as the mean of its two sides.", "The remaining notes are on the crystal's structure and ground state.", "Learned potentials relaxed some other structures of this formula and put them higher, and DFT didn't calculate them, so one may still be lower."]}, "run_times": {"this_property": ["The learned potential PET-OMat, first guess at the structure, which DFT may not use (4 atoms): 8 s on 4 vCPUs (AMD EPYC).", "The learned potential PET-OMat, screening and relaxations of candidate slabs, 3 runs (at most 112 atoms): from 23 s (1 face) to 54 s (9 faces) on 16 vCPUs, summing to 1.8 min.", "Our DFT code, r²SCAN relaxation in a fixed cell, 5 runs (cell with vacuum): from 17 s (12 atoms, 64 k-points, 5 steps) to 73 s (40 atoms, 24 k-points, 7 steps) on 16 vCPUs (Intel Xeon), summing to 3.6 min.", "Our DFT code, r²SCAN single point, 4 runs (cell with vacuum): from 41 s (24 atoms, 81 k-points) to 2.1 min (40 atoms, 54 k-points) on 16 vCPUs (Intel Xeon), summing to 6.0 min.", "Our DFT code, r²SCAN single point, 6 runs: from 24 s (4 atoms, 2,016 k-points) to 2.0 min (8 atoms, 1,080 k-points) on 4 vCPUs (Intel Xeon), summing to 7.1 min.", "Together these used 3.5 vCPU-hours.", "These runs were for 5 cuts of its faces together."]}}